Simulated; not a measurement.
{"formula": "Ba2Rh3", "space_group": "Fdd2", "property": "orbital make-up of the electronic states", "method": {"name": "r²SCAN, with Löwdin's projections of the states", "program": "our DFT code", "known_error": "In our tests on 61 crystals, our DFT code and VASP agreed within 0.05 eV on a centre and 1 point on a share nine times in ten, but another choice of orbitals often changes a share by 10 to 60% of itself, and typically moves a centre by 0.1 eV, or by 0.3 for an early metal's d and 0.7 for a metal's p."}, "notes": ["Our DFT code projects the states on free atoms' orbitals, made orthogonal by Löwdin's method, and our own script averages over energy, so counts and shares are approximate.", "A shell's centre is the mean energy of the middle 80% of its filled states, over all its element's atoms, and its marks are the means around their 10% and 90% points. Its count includes its share of the bonds, so a formally empty shell has one too.", "Energies are from the Fermi level, and states are counted down to −12 eV, or −17 for Ba 5p. A shell may have gaps between its marks, so its centre is a mean and needn't be a level. Weight in a distant band can pull a mark far out, and the centre too.", "Densities of states are of both spins, and are converged to about 5%, except beside narrow peaks and in dips. Those at the Fermi level are averaged over about 0.1 eV, so beside a steep edge they take in its tail.", "The rest of the states lies in shells that aren't named, such as most elements' outer s, or in no orbital, as between the atoms. Most metals' empty p shells aren't projected on, so their neighbours' counts and shares take in part of that weight.", "The empty d shell of Ba is projected on for the shares, and not for the counts.", "The d shell of Ba is wide enough to take in part of the neighbours' states, so its weight at the Fermi level can be too high.", "These states are calculated without spin–orbit coupling, which would split Ba 5p."], "caution": "The crystal's structure or ground state is in some doubt; see the notes after the results.", "structure": {"cell": {"a": 9.835, "b": 16.442, "c": 6.051}, "sites": [["Ba", "16b", 0.084, 0.2048, 0], ["Rh", "8a", 0, 0, 0.2707], ["Rh", "16b", 0.09, 0.1253, 0.4705]], "relaxed_in": "r²SCAN", "starting_structure": "a calculated one from the Alexandria database"}, "values": {"filled_shells": {"Ba 5p": {"electrons_per_atom": 5.9, "centre_eV": -13.27, "lower_mark_eV": -13.8, "upper_mark_eV": -12.6}, "Rh 4d": {"electrons_per_atom": 8.5, "centre_eV": -1.94, "lower_mark_eV": -3.5, "upper_mark_eV": -0.5}}, "states_at_the_fermi_level_per_eV_per_atom": 0.91, "mean_states_per_eV_per_atom_in_ranges_from_the_fermi_level": {"−1.5 to 0 eV": 1.52, "−0.3 to 0 eV": 1.08, "0 to 0.3 eV": 0.73, "0 to 1.5 eV": 0.55}, "shares_at_the_fermi_level_percent": {"Rh 4d": 81, "Ba 5d": 10, "the rest": 9}, "states_at_the_fermi_level_per_eV_per_atom_of_its_element": {"Ba 5d": 0.22, "Rh 4d": 1.23}}, "ground_state": {"method": "r²SCAN", "program": "our DFT code", "energy_above_hull_meV_per_atom": 37, "magnetic_order": "ferromagnetic", "kind_of_order_is_decided_in_this_method": false}, "notes_on_the_results": {"notes": ["Within 1.5 eV of the Fermi level the density of states, per eV and atom and averaged over about 0.1 eV, is highest (2.13) at the lower end of that range. Within 1.5 eV of the Fermi level it is lowest (0.31) at +1.05 eV.", "The remaining notes are on the crystal's structure and ground state.", "The crystal lies 37 meV per atom above another structure of this formula, one from OQMD in space group Cmce.", "The magnetic order is undecided, since the lowest states are too close to rank with confidence. DFT often gives a metal weak moments that the real one lacks, so this one's may not be real."]}, "run_times": {"this_property": ["Our DFT code, r²SCAN single point with density of states, 2 runs (10 atoms, 7×7×7 k-mesh, 14×14×14 k-mesh for the density of states, spin-polarised): 6.4 to 8.1 min each on 16 vCPUs (Intel Xeon).", "Of these, the runs added for the analysis of the shells (methods run: r²SCAN) used 1.7 vCPU-hours.", "Of these, the runs added for the analysis of the Fermi level (methods run: r²SCAN) used 2.2 vCPU-hours.", "A calculation may also rest on runs that weren't added for it."]}}